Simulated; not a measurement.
{"step": "cyclo[CCHCHCHCHCH]* → CHCHCHCHCHC*", "face": "RuAl(110)", "about": "Part of a network of reactions for the thermal atomic layer deposition of RuAl on itself. The slab was cut from the crystal at rev-vdW-DF2's lattice (a = 2.993 Å), and is 6.3 Å thick, with its lowest 50% of atoms held and Al and Ru outermost. In rev-vdW-DF2 its surface energy is 42% above that of the lowest face that was tried, (100), at chemical potentials midway between those of the film's equilibria with its two neighbouring solids. In rev-vdW-DF2's tests of this slab with Cl, CO and an adatom, a finer k-mesh than the energies' moved an energy of adsorption by up to 0.007 eV (0.4%), a wider cell (where the site was the same) by 0.01 eV (0.6%), and more held layers by 0.05 eV (2.7%), where the percentages are of those energies' mean size. The clean slab has no moment in rev-vdW-DF2, but r²SCAN+rVV10 has a magnetic state that is 1 meV an atom lower, which isn't used.", "method": "Plane-wave PAW DFT in our DFT code. rev-vdW-DF2 made the structures and vibrations, from starts that learned potentials proposed, and r²SCAN+rVV10, optB88-vdW and RPBE are single points on those structures. optB88-vdW is close kin to rev-vdW-DF2, so their agreement shows little, and RPBE has no dispersion, so it binds large fragments too weakly. A star marks what is adsorbed. Each fragment is alone in its cell on a clean face, where a film that grows is crowded and rough. Energies are electronic, with no zero-point energy unless they say so. The slab is Al32Ru32, with its lowest 32 atoms held, in a cell of 1.01 nm² by 22.5 Å, with a dipole correction. Its k-mesh is 2×2 shifted for structures and 3×3 for energies, which are extrapolated from a Gaussian smearing of 0.2 eV. Each energy had a search for lower electronic states. rev-vdW-DF2's also tested for a magnet, and the other methods have spin only where it found one. Wavenumbers are with the slab held still, so by the reduced mass the stretch of a bond to one of its atoms is too low, by up to about half where that atom is much the lighter. Reactants and products are each at their lowest found, and apart, from runs that aren't among those timed here. Atoms count as bonded within 1.22 times the sum of their covalent radii plus 0.1 Å, and hollows of different stacking aren't told apart.", "search": "The learned potential PET-MAD began 18 scans and 40 guesses with the bonds half made, and refined the lowest, which it also tried at 24 other places. Another learned potential climbed from 32 copies of the lowest tops. DFT tried 3 of the lowest paths, and a lower one may exist. Moves between sites and conformers are taken to be faster than the step. One calculator jumped between all these structures, which is the likely cause of any warning on its trajectory's energy.", "known_errors": ["Against 15 barriers of small molecules on Ru, Rh, Ir and NiAl, derived from measurements (three are those of functionals that match molecular beams, one of them RPBE), the mean absolute error was 0.41 eV (46% of the mean size) in rev-vdW-DF2, 0.50 (55%) in r²SCAN+rVV10, 0.35 (39%) in optB88-vdW and 0.16 (18%) in RPBE. On average rev-vdW-DF2 put the 7 from the gas 0.56 eV (77%) too low, the 5 splittings on the surface 0.29 eV (31%) too low and the 3 recombinations 0.28 eV (22%) too high. In rev-vdW-DF2, 29 differences between them of over 0.2 eV (0.87 on average) were 58% off, and 86% had the right sign. So rev-vdW-DF2 missed our pass mark (0.2 eV and 25%, with differences under 50% off and 85% right in sign). RPBE met it. Trends between faces are barely tested. No measured case had a halogen, a precursor or a large ligand, or was on Mo or a silicide.", "A random 162 steps were searched again on PET-MAD alone, about three times as hard and from another seed. In rev-vdW-DF2 its top was over 0.1 eV lower (about 14% of a typical barrier) in 24, and that much higher in 11. Only 10 of the lower ones were converged saddles that lead to the products, and those were at most 0.5 eV lower.", "As a test of the program alone, VASP made r²SCAN+rVV10 single points on the same structures for 1099 steps of smaller fragments without spin. Its barriers differed from our DFT code's by a mean 0.004 eV (0.6% of their mean size), and by at most 0.03."], "outcome": "The top is a saddle that was converged on DFT's forces, with a negative curvature along its mode. DFT relaxations from its two sides gave the structures before and after it. Those could stop at 0.05 eV/Å, so either may be a shelf and no true minimum.", "top_above_the_reactants_eV": {"rev-vdW-DF2": 0.58, "r²SCAN+rVV10": 0.48, "optB88-vdW": 0.6, "RPBE": 0.57, "range": "0.12 eV, 22% of their mean size (0.12 eV without RPBE)"}, "reaction_energy_eV": {"rev-vdW-DF2": -0.06, "r²SCAN+rVV10": -0.21, "optB88-vdW": -0.02, "RPBE": -0.17, "range": "0.19 eV, 165% of their mean size (0.19 eV without RPBE)", "signs": "too near zero to tell"}, "rates": {"about": "By transition-state theory, at kT/h over the highest in free energy of the top and the two sides, with no tunnelling, diffusion or count of equivalent paths. Where two fragments meet, a constant is per site, and is to be multiplied by both coverages. The adsorbate's atoms vibrate harmonically on a rigid slab, with imaginary modes and those under 50 cm⁻¹ raised to that, which understates the entropy of what is loosely bound.", "°C": [200, 300, 400], "forward": {"rev-vdW-DF2_zero_point_change_to_the_top_eV": -0.07, "rev-vdW-DF2_prefactor_over_the_top_at_300_°C_per_s": "8.9e+12", "log10_rate_constant_per_s": {"rev-vdW-DF2": [7.5, 8.5, 9.2], "r²SCAN+rVV10": [8.6, 9.4, 10.0], "optB88-vdW": [7.2, 8.3, 9.0], "RPBE": [7.6, 8.6, 9.3], "range": [1.4, 1.1, 1.0], "range_without_RPBE": [1.4, 1.1, 1.0]}}, "backward": {"rev-vdW-DF2_zero_point_change_to_the_top_eV": -0.04, "rev-vdW-DF2_prefactor_over_the_top_at_300_°C_per_s": "4.5e+12", "log10_rate_constant_per_s": {"rev-vdW-DF2": [6.2, 7.4, 8.2], "r²SCAN+rVV10": [5.7, 6.9, 7.8], "optB88-vdW": [6.4, 7.5, 8.3], "RPBE": [5.2, 6.5, 7.5], "range": [1.2, 1.0, 0.8], "range_without_RPBE": [0.7, 0.6, 0.5]}}}, "in_rev-vdW-DF2": {"apart": {"cyclo[CCHCHCHCHCH]*": "C to 1 Al and 1 Ru (×3); H to 1 Ru; C to 1 Ru (×3)", "CHCHCHCHCHC*": "C to 1 Al and 2 Ru (×2); C to 1 Ru (×2); C to 1 Al and 1 Ru (×2)"}, "along_the_path": {"before": {"eV_against_the_top_on_the_structures_mesh": -0.55, "parting_C1–C2_Å": 1.47, "bonded": "C to 1 Al and 1 Ru (×4); C to 1 Ru (×2)"}, "top": {"eV_against_the_top_on_the_structures_mesh": 0.0, "parting_C1–C2_Å": 2.13, "bonded": "C to 1 Al and 2 Ru (×2); C to 1 Ru (×2); C to 1 Al and 1 Ru (×2)"}, "after": {"eV_against_the_top_on_the_structures_mesh": -0.26, "parting_C1–C2_Å": 3.0, "bonded": "C to 1 Al and 2 Ru (×2); H to 1 Ru; C to 1 Ru (×2); C to 1 Al and 1 Ru (×2)"}}, "at_the_top": {"bonds_to_the_slab_Å": {"C1–Ru(s)": [2.02, 2.27], "C1–Al(s)": [2.03], "C2–Al(s)": [2.02], "C2–Ru(s)": [2.23, 2.38], "C4–Ru(s)": [2.14], "C6–Ru(s)": [2.37], "C6–Al(s)": [2.38], "C8–Ru(s)": [2.33], "C8–Al(s)": [2.44], "C10–Ru(s)": [2.14]}, "own_bonds_Å": {"C2–H3": 1.15, "C2–C4": 1.44, "C4–C6": 1.44, "C6–C8": 1.52, "C1–C10": 1.43, "C8–C10": 1.45}, "bader_charge_e": -1.65, "bader_charges_e": {"C1": -0.65, "C2": -0.59, "C4": -0.08, "C6": -0.25, "C8": -0.22, "C10": -0.08}, "work_function_eV": {"clean": 4.91, "with_it": 4.24}, "d_band_centre_of_the_bonded_atoms_when_clean_eV": -0.83, "largest_move_of_a_slab_atom_Å": 0.31, "wavenumbers_cm-1": "235i 162 196 249 264 369 416 454 480 486 538 564 738 749 763 802 805 882 928 982 1048 1124 1144 1156 1278 1322 1334 1370 2468 3023 3034 3041 3047", "structure_Å": "C1 0.00 0.00 1.35; C2 1.72 -1.25 1.46; H3 2.56 -0.58 1.86; C4 1.44 -2.46 2.18; H5 2.14 -2.85 2.94; C6 0.13 -3.01 2.03; H7 -0.06 -3.94 2.58; C8 -1.09 -2.10 2.04; H9 -1.93 -2.55 2.59; C10 -0.98 -0.66 2.16; H11 -1.61 -0.11 2.87; Al(s) 0.83 -0.84 -0.31; Ru(s) -0.04 1.58 0.10; Ru(s) -1.74 -0.87 0.18; Ru(s) 1.61 -3.28 0.21; Ru(s) 3.41 -0.90 0.05; Al(s) -0.95 -3.31 -0.07"}}, "run_times": ["a search for a fragment's poses with the learned potential PET-MAD (75 atoms): 474 s on 16 vCPUs (Intel Xeon).", "a search for a step's saddles with the learned potential PET-MAD (75 atoms): 1,579 s on 16 vCPUs (AMD EPYC).", "rev-vdW-DF2 search for a saddle and its ends in our DFT code, with the learned potential PET-MAD choosing the steps, 2 runs (75 atoms): 423 to 703 s each on 16 vCPUs (Intel Xeon).", "rev-vdW-DF2 relaxation of a slab in our DFT code (64 atoms): 22 s on 16 vCPUs (AMD EPYC).", "rev-vdW-DF2 single point on a slab in our DFT code, with a search for lower electronic states, 3 runs (64 to 75 atoms): 40 to 566 s each on 16 vCPUs (Intel Xeon).", "r²SCAN+rVV10 single point on a slab in our DFT code, with a search for lower electronic states, 2 runs (64 to 75 atoms): 60 to 189 s each on 16 vCPUs (AMD EPYC, Intel Xeon).", "optB88-vdW single point on a slab in our DFT code, with a search for lower electronic states, 2 runs (64 to 75 atoms): 61 to 98 s each on 16 vCPUs (Intel Xeon).", "RPBE single point on a slab in our DFT code, with a search for lower electronic states, 2 runs (64 to 75 atoms): 22 to 26 s each on 16 vCPUs (AMD EPYC, Intel Xeon).", "searches for saddles and their ends with a learned potential, and not DFT (75 atoms): 14 s on one shared H100.", "rev-vdW-DF2 force constants of an adsorbate by finite differences in our DFT code, 2 runs (75 atoms): 295 to 521 s each on 16 vCPUs (AMD EPYC, Intel Xeon)."]}